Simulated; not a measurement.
{"formula": "Sr2B5O9(OH)", "space_group": "P2_1/c", "property": "effective masses", "method": {"name": "r²SCAN without spin–orbit coupling or phonons, as the bare bands' conductivity masses, averaged over each edge's carriers at 300 K", "program": "The DFT code and BoltzTraP2 26.3.1", "known_error": "We have no test on bands as narrow as its holes', whose masses depend strongly on the functional, and whose real carriers often hop as small polarons, while in our tests the electrons' masses of 12 semiconductors were 8% off HSE06's."}, "notes": ["A carrier's mass is the harmonic mean over directions.", "The distance to the next band is the least at one k-point, among the states within 0.1 eV of the edge.", "A density-of-states mass gives the effective density of states at 300 K, and can lie under the conductivity mass where a band isn't parabolic.", "Coordinates of k are in the reciprocal axes of the conventional cell.", "The remaining notes are on the crystal's structure and ground state.", "The gap in r²SCAN is typically 20 to 30% too narrow, by our tests."], "structure": {"cell": {"a": 6.493, "b": 8.415, "c": 14.206, "beta": 94.39}, "sites": [["Sr", "4e", 0.0211, 0.1581, 0.1087], ["Sr", "4e", 0.4517, 0.5018, 0.2262], ["H", "4e", 0.0863, 0.5135, 0.0634], ["B", "4e", 0.0342, 0.659, 0.6849], ["B", "4e", 0.0732, 0.0548, 0.3202], ["B", "4e", 0.3061, 0.2242, 0.8931], ["B", "4e", 0.3138, 0.6844, 0.5658], ["B", "4e", 0.4595, 0.2042, 0.0623], ["O", "4e", 0.0601, 0.6822, 0.2211], ["O", "4e", 0.0629, 0.045, 0.6198], ["O", "4e", 0.1192, 0.6474, 0.5854], ["O", "4e", 0.1459, 0.5445, 0.7447], ["O", "4e", 0.1823, 0.113, 0.8344], ["O", "4e", 0.2538, 0.1119, 0.3758], ["O", "4e", 0.298, 0.1852, 0.9947], ["O", "4e", 0.3409, 0.7083, 0.4706], ["O", "4e", 0.4303, 0.2132, 0.1537], ["O", "4e", 0.473, 0.7005, 0.6326]], "relaxed_in": "r²SCAN", "starting_structure": "a measured one from the Crystallography Open Database"}, "values": {"electron_mass_mₑ": 0.72, "electron_masses_by_direction_mₑ": {"along b": 0.57, "at 8° from the normal to the ab plane": 0.79, "at 8° from a": 0.86}, "electron_density_of_states_mass_mₑ": 0.71, "effective_density_of_conduction_states_at_300_K_per_cm3": 1.5e+19, "conduction_bottom_at": "Γ", "distance_to_the_next_conduction_band_eV": 0.3, "hole_mass_mₑ": 12, "hole_masses_by_direction_mₑ": {"at 5° from the normal to the ab plane": 8.6, "along b": 12, "at 5° from a": 24}, "hole_density_of_states_mass_mₑ": 11, "effective_density_of_valence_states_at_300_K_per_cm3": 8.7e+20, "valence_top_at": "zone-boundary point k = (0.5, 0, 0)", "distance_to_the_next_valence_band_eV": 0.0}, "ground_state": {"method": "r²SCAN", "program": "dft", "energy_above_hull_meV_per_atom": 0, "magnetic_order": "none"}, "run_times": {"this_property": ["r²SCAN single point with band energies, 7 runs (72 atoms, 12 k-points): from 13 s (bands at 1 k-point) to 1.9 min (bands at 320 k-points) on 16 vCPUs (AMD EPYC), summing to 7.4 min.", "BoltzTraP2, band interpolation and Boltzmann transport (72 atoms, 15 bands, 447 irreducible k-points): 17 s on 4 vCPUs (Intel Xeon).", "Together these used 2.0 vCPU-hours."]}}